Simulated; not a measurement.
{"series": "Core levels of the products of the adsorption of tBuCOOH on the metals, nitrides and oxides that meet in selective deposition", "what_changes": "the surface", "about": "These values are gathered from the members' own records, and the series may have further members that aren't given here. A pair of members is compared in the methods that have both. The methods disagree on it if two put it in opposite orders, each by more than any stated margin, and it's otherwise too close to tell if one is within that margin. Signs are counted likewise. A percentage is null where the mean size is within the margin. Agreement between methods doesn't show that they're right.", "quantities": [{"quantity": "shift from free tBuCOOH's O bonded to C, in eV", "methods_and_checks": ["Plane-wave PAW DFT in VASP 6.6.1, as the difference of total energies with and without a core hole, corrected on a surface for the hole's periodic images. Each functional takes the same structure, which r²SCAN+rVV10 in our DFT code relaxed, mostly from a learned potential's proposal. Each element's binding energies are tied to one measured line, so the functionals' agreement on their size shows little, and it's their changes between members that test them. The runs have a frozen core, and on our test molecules r²SCAN's 2p shifts of Al, Si, P and S were on average 6 to 7% larger than all-electron PySCF's, by up to 0.6 eV, and some metals' were off by as large a share or more. A small shift whose initial- and final-state parts nearly cancel can be off by a larger one. A member with unlike atoms of an element gives the sort that its note names. Unless the quantity names an element, that atom can be of another element from one member to the next, as the one that binds comes first. Outside metals each face has its own zero, its vacuum level, so a change of binding energy between faces includes that of their potentials, and spectra wouldn't show it as it stands. Members can differ in their site and coverage, and their own records have the known errors."], "members": [{"member": "bare TiN(100)", "note": "1s of O in C5H9O2, bonded to C, and to Ti of the surface; counted from free tBuCOOH's O bonded to C; its sort is unchecked against measurements", "r²SCAN": -3.11, "RPBE": -3.25, "PBEsol": -3.05}, {"member": "hydroxylated monoclinic HfO₂(-111), with 2.3 terminal OH and 2.3 bridging OH per nm²", "note": "1s of O in C5H9O2, bonded to C, and to Hf of the surface; counted from free tBuCOOH's O bonded to C; its sort is unchecked against measurements", "r²SCAN": -0.74, "HSE06": -0.77, "PBEsol": -0.79}, {"member": "amorphous SiO₂ with 4.1 Si–CH₃ per nm²", "note": "1s of O in C5H10O2, bonded to C, and to Si of the surface; counted from free tBuCOOH's O bonded to C; its sort is unchecked against measurements", "HSE06": -1.08, "PBEsol": -1.07}, {"member": "α-cristobalite SiO₂(101) with 2.4 OSiMe₃ and 2.4 OH per nm²", "note": "1s of O in C5H10O2, bonded to C, and to Si of the surface; counted from free tBuCOOH's O bonded to C; its sort is unchecked against measurements", "HSE06": -0.9, "PBEsol": -0.87}]}, {"quantity": "shift from free tBuCOOH's C bonded to 2 O and C, in eV", "methods_and_checks": ["Plane-wave PAW DFT in VASP 6.6.1, as the difference of total energies with and without a core hole, corrected on a surface for the hole's periodic images. Each functional takes the same structure, which r²SCAN+rVV10 in our DFT code relaxed, mostly from a learned potential's proposal. Each element's binding energies are tied to one measured line, so the functionals' agreement on their size shows little, and it's their changes between members that test them. The runs have a frozen core, and on our test molecules r²SCAN's 2p shifts of Al, Si, P and S were on average 6 to 7% larger than all-electron PySCF's, by up to 0.6 eV, and some metals' were off by as large a share or more. A small shift whose initial- and final-state parts nearly cancel can be off by a larger one. A member with unlike atoms of an element gives the sort that its note names. Unless the quantity names an element, that atom can be of another element from one member to the next, as the one that binds comes first. Outside metals each face has its own zero, its vacuum level, so a change of binding energy between faces includes that of their potentials, and spectra wouldn't show it as it stands. Members can differ in their site and coverage, and their own records have the known errors."], "members": [{"member": "bare TiN(100)", "note": "1s of C in C5H9O2, bonded to 2 O and C; counted from free tBuCOOH's C bonded to 2 O and C; its sort is unchecked against measurements", "r²SCAN": -4.4, "RPBE": -4.43, "PBEsol": -4.24}, {"member": "hydroxylated monoclinic HfO₂(-111), with 2.3 terminal OH and 2.3 bridging OH per nm²", "note": "1s of C in C5H9O2, bonded to 2 O and C; counted from free tBuCOOH's C bonded to 2 O and C; its own record has a doubt; its sort is unchecked against measurements. Its energy was slow to settle, probably as electrons drifted into a level that the hole pulls down, so every functional's value may include some or all of that transfer.", "HSE06": -0.98, "PBEsol": -1.13}, {"member": "amorphous SiO₂ with 4.1 Si–CH₃ per nm²", "note": "1s of C in C5H10O2, bonded to 2 O and C, and to C of the surface; counted from free tBuCOOH's C bonded to 2 O and C; its sort is unchecked against measurements", "r²SCAN": -1.81, "HSE06": -1.93, "PBEsol": -1.74}, {"member": "α-cristobalite SiO₂(101) with 2.4 OSiMe₃ and 2.4 OH per nm²", "note": "1s of C in C5H10O2, bonded to 2 O and C, and to C of the surface; counted from free tBuCOOH's C bonded to 2 O and C; its sort is unchecked against measurements", "r²SCAN": -1.6, "HSE06": -1.72, "PBEsol": -1.54}]}, {"quantity": "shift from free tBuCOOH's C bonded to 4 C, in eV", "methods_and_checks": ["Plane-wave PAW DFT in VASP 6.6.1, as the difference of total energies with and without a core hole, corrected on a surface for the hole's periodic images. Each functional takes the same structure, which r²SCAN+rVV10 in our DFT code relaxed, mostly from a learned potential's proposal. Each element's binding energies are tied to one measured line, so the functionals' agreement on their size shows little, and it's their changes between members that test them. The runs have a frozen core, and on our test molecules r²SCAN's 2p shifts of Al, Si, P and S were on average 6 to 7% larger than all-electron PySCF's, by up to 0.6 eV, and some metals' were off by as large a share or more. A small shift whose initial- and final-state parts nearly cancel can be off by a larger one. A member with unlike atoms of an element gives the sort that its note names. Unless the quantity names an element, that atom can be of another element from one member to the next, as the one that binds comes first. Outside metals each face has its own zero, its vacuum level, so a change of binding energy between faces includes that of their potentials, and spectra wouldn't show it as it stands. Members can differ in their site and coverage, and their own records have the known errors."], "members": [{"member": "bare TiN(100)", "note": "1s of C in C5H9O2, bonded to 4 C; counted from free tBuCOOH's C bonded to 4 C; its own record has a doubt; its sort is unchecked against measurements. With a hole in every cell the work function is under 2 eV, so the species probably draws too many electrons.", "r²SCAN": -2.35, "RPBE": -2.35, "PBEsol": -2.32}, {"member": "hydroxylated monoclinic HfO₂(-111), with 2.3 terminal OH and 2.3 bridging OH per nm²", "note": "1s of C in C5H9O2, bonded to 4 C; counted from free tBuCOOH's C bonded to 4 C; its sort is unchecked against measurements", "r²SCAN": -0.69, "HSE06": -0.68, "PBEsol": -0.75}, {"member": "amorphous SiO₂ with 4.1 Si–CH₃ per nm²", "note": "1s of C in C5H10O2, bonded to 4 C; counted from free tBuCOOH's C bonded to 4 C; its sort is unchecked against measurements", "r²SCAN": -1.34, "HSE06": -1.37, "PBEsol": -1.36}, {"member": "α-cristobalite SiO₂(101) with 2.4 OSiMe₃ and 2.4 OH per nm²", "note": "1s of C in C5H10O2, bonded to 4 C; counted from free tBuCOOH's C bonded to 4 C; its sort is unchecked against measurements", "r²SCAN": -1.1, "HSE06": -1.12, "PBEsol": -1.12}], "agreement": {"margin": 0.1, "all methods": {"on_each_member's_sign": {"agree": 4, "disagree": 0}, "on_each_pair's_order": {"agree": 6, "disagree": 0}}, "PBEsol against r²SCAN": {"on_each_member's_sign": {"agree": 4, "disagree": 0}, "on_each_pair's_order": {"agree": 6, "disagree": 0}, "mean_difference": -0.0175, "mean_absolute_difference_as_percent_of_the_mean_size": 2.4, "mean_absolute_difference_in_changes_between_members_as_percent_of_their_mean_size": 5.2}, "HSE06 against r²SCAN": {"on_each_member's_sign": {"agree": 3, "disagree": 0}, "on_each_pair's_order": {"agree": 3, "disagree": 0}, "mean_difference": -0.0133, "mean_absolute_difference_as_percent_of_the_mean_size": 1.9, "mean_absolute_difference_in_changes_between_members_as_percent_of_their_mean_size": 6.2}}}, {"quantity": "shift from free tBuCOOH's C bonded to 3 H and C, in eV", "methods_and_checks": ["Plane-wave PAW DFT in VASP 6.6.1, as the difference of total energies with and without a core hole, corrected on a surface for the hole's periodic images. Each functional takes the same structure, which r²SCAN+rVV10 in our DFT code relaxed, mostly from a learned potential's proposal. Each element's binding energies are tied to one measured line, so the functionals' agreement on their size shows little, and it's their changes between members that test them. The runs have a frozen core, and on our test molecules r²SCAN's 2p shifts of Al, Si, P and S were on average 6 to 7% larger than all-electron PySCF's, by up to 0.6 eV, and some metals' were off by as large a share or more. A small shift whose initial- and final-state parts nearly cancel can be off by a larger one. A member with unlike atoms of an element gives the sort that its note names. Unless the quantity names an element, that atom can be of another element from one member to the next, as the one that binds comes first. Outside metals each face has its own zero, its vacuum level, so a change of binding energy between faces includes that of their potentials, and spectra wouldn't show it as it stands. Members can differ in their site and coverage, and their own records have the known errors."], "members": [{"member": "bare TiN(100)", "note": "1s of C in C5H9O2, bonded to 3 H and C; counted from free tBuCOOH's C bonded to 3 H and C (the mean of 3 such atoms, at 290.60 eV in r²SCAN, which lie from 290.44 to 290.69); its own record has a doubt; its sort is unchecked against measurements. With a hole in every cell the work function is under 2 eV, so the species probably draws too many electrons.", "r²SCAN": -2.08, "RPBE": -2.2, "PBEsol": -2.09}, {"member": "hydroxylated monoclinic HfO₂(-111), with 2.3 terminal OH and 2.3 bridging OH per nm²", "note": "1s of C in C5H9O2, bonded to 3 H and C; counted from free tBuCOOH's C bonded to 3 H and C (the mean of 3 such atoms, at 290.60 eV in r²SCAN, which lie from 290.44 to 290.69); its sort is unchecked against measurements", "r²SCAN": -0.59, "HSE06": -0.57, "PBEsol": -0.65}, {"member": "amorphous SiO₂ with 4.1 Si–CH₃ per nm²", "note": "1s of C in C5H10O2, bonded to 3 H and C; counted from free tBuCOOH's C bonded to 3 H and C (the mean of 3 such atoms, at 290.60 eV in r²SCAN, which lie from 290.44 to 290.69); its sort is unchecked against measurements", "r²SCAN": -1.14, "HSE06": -1.16, "PBEsol": -1.18}, {"member": "α-cristobalite SiO₂(101) with 2.4 OSiMe₃ and 2.4 OH per nm²", "note": "1s of C in C5H10O2, bonded to 3 H and C; counted from free tBuCOOH's C bonded to 3 H and C (the mean of 3 such atoms, at 290.60 eV in r²SCAN, which lie from 290.44 to 290.69); its sort is unchecked against measurements", "r²SCAN": -0.75, "HSE06": -0.77, "PBEsol": -0.79}], "agreement": {"margin": 0.1, "all methods": {"on_each_member's_sign": {"agree": 4, "disagree": 0}, "on_each_pair's_order": {"agree": 6, "disagree": 0}}, "PBEsol against r²SCAN": {"on_each_member's_sign": {"agree": 4, "disagree": 0}, "on_each_pair's_order": {"agree": 6, "disagree": 0}, "mean_difference": -0.0375, "mean_absolute_difference_as_percent_of_the_mean_size": 3.3, "mean_absolute_difference_in_changes_between_members_as_percent_of_their_mean_size": 3.1}, "HSE06 against r²SCAN": {"on_each_member's_sign": {"agree": 3, "disagree": 0}, "on_each_pair's_order": {"agree": 3, "disagree": 0}, "mean_difference": -0.00667, "mean_absolute_difference_as_percent_of_the_mean_size": 2.4, "mean_absolute_difference_in_changes_between_members_as_percent_of_their_mean_size": 7.3}}}, {"quantity": "shift from the substrate's own line, of a surface atom that the species has changed, in eV", "methods_and_checks": ["Plane-wave PAW DFT in VASP 6.6.1, as the difference of total energies with and without a core hole, corrected on a surface for the hole's periodic images. Each functional takes the same structure, which r²SCAN+rVV10 in our DFT code relaxed, mostly from a learned potential's proposal. Each element's binding energies are tied to one measured line, so the functionals' agreement on their size shows little, and it's their changes between members that test them. The runs have a frozen core, and on our test molecules r²SCAN's 2p shifts of Al, Si, P and S were on average 6 to 7% larger than all-electron PySCF's, by up to 0.6 eV, and some metals' were off by as large a share or more. A small shift whose initial- and final-state parts nearly cancel can be off by a larger one. A member with unlike atoms of an element gives the sort that its note names. Unless the quantity names an element, that atom can be of another element from one member to the next, as the one that binds comes first. Outside metals each face has its own zero, its vacuum level, so a change of binding energy between faces includes that of their potentials, and spectra wouldn't show it as it stands. Members can differ in their site and coverage, and their own records have the known errors."], "members": [{"member": "bare TiN(100)", "note": "2p3/2 of surface Ti bonded to 5 N, and to O of the species; its sort is unchecked against measurements", "r²SCAN": 0.41, "RPBE": 0.35, "PBEsol": 0.34}, {"member": "hydroxylated monoclinic HfO₂(-111), with 2.3 terminal OH and 2.3 bridging OH per nm²", "note": "4f7/2 of surface Hf bonded to 6 O, and to O of the species; its sort is unchecked against measurements", "r²SCAN": 0.11, "HSE06": 0.12, "PBEsol": 0.1}, {"member": "amorphous SiO₂ with 4.1 Si–CH₃ per nm²", "note": "2p3/2 of surface Si bonded to 2 O and C, and to O of the species; its sort is unchecked against measurements", "r²SCAN": -1.08, "HSE06": -1.07, "PBEsol": -0.99}, {"member": "α-cristobalite SiO₂(101) with 2.4 OSiMe₃ and 2.4 OH per nm²", "note": "2p3/2 of surface Si bonded to O and 2 C, and to O of the species; its sort is unchecked against measurements", "r²SCAN": -1.32, "HSE06": -1.32, "PBEsol": -1.18}], "agreement": {"margin": 0.1, "all methods": {"on_each_member's_sign": {"agree": 3, "disagree": 0, "too_close_to_tell": 1}, "on_each_pair's_order": {"agree": 6, "disagree": 0}}, "PBEsol against r²SCAN": {"on_each_member's_sign": {"agree": 3, "disagree": 0, "too_close_to_tell": 1}, "on_each_pair's_order": {"agree": 6, "disagree": 0}, "mean_difference": 0.0375, "mean_absolute_difference_as_percent_of_the_mean_size": 10.6, "mean_absolute_difference_in_changes_between_members_as_percent_of_their_mean_size": 11.4}, "HSE06 against r²SCAN": {"on_each_member's_sign": {"agree": 3, "disagree": 0}, "on_each_pair's_order": {"agree": 3, "disagree": 0}, "mean_difference": 0.00667, "mean_absolute_difference_as_percent_of_the_mean_size": 0.8, "mean_absolute_difference_in_changes_between_members_as_percent_of_their_mean_size": 0.7}}}, {"quantity": "O 1s binding energy from the clean face's vacuum level, in eV", "methods_and_checks": ["Plane-wave PAW DFT in VASP 6.6.1, as the difference of total energies with and without a core hole, corrected on a surface for the hole's periodic images. Each functional takes the same structure, which r²SCAN+rVV10 in our DFT code relaxed, mostly from a learned potential's proposal. Each element's binding energies are tied to one measured line, so the functionals' agreement on their size shows little, and it's their changes between members that test them. The runs have a frozen core, and on our test molecules r²SCAN's 2p shifts of Al, Si, P and S were on average 6 to 7% larger than all-electron PySCF's, by up to 0.6 eV, and some metals' were off by as large a share or more. A small shift whose initial- and final-state parts nearly cancel can be off by a larger one. A member with unlike atoms of an element gives the sort that its note names. Unless the quantity names an element, that atom can be of another element from one member to the next, as the one that binds comes first. Outside metals each face has its own zero, its vacuum level, so a change of binding energy between faces includes that of their potentials, and spectra wouldn't show it as it stands. Members can differ in their site and coverage, and their own records have the known errors."], "members": [{"member": "hydroxylated monoclinic HfO₂(-111), with 2.3 terminal OH and 2.3 bridging OH per nm²", "note": "1s of O in C5H9O2, bonded to C, and to Hf of the surface; its sort is unchecked against measurements", "r²SCAN": 537.1, "HSE06": 537.08, "PBEsol": 537.13}, {"member": "amorphous SiO₂ with 4.1 Si–CH₃ per nm²", "note": "1s of O in C5H10O2, bonded to C, and to Si of the surface; its sort is unchecked against measurements", "r²SCAN": 536.79, "HSE06": 536.76, "PBEsol": 536.84}, {"member": "α-cristobalite SiO₂(101) with 2.4 OSiMe₃ and 2.4 OH per nm²", "note": "1s of O in C5H10O2, bonded to C, and to Si of the surface; its sort is unchecked against measurements", "r²SCAN": 536.98, "HSE06": 536.95, "PBEsol": 537.04}], "agreement": {"margin": 0.1, "all methods": {"on_each_member's_sign": {"agree": 3, "disagree": 0}, "on_each_pair's_order": {"agree": 2, "disagree": 0, "too_close_to_tell": 1}}, "HSE06 against r²SCAN": {"on_each_member's_sign": {"agree": 3, "disagree": 0}, "on_each_pair's_order": {"agree": 3, "disagree": 0}, "mean_difference": -0.0267, "mean_absolute_difference_as_percent_of_the_mean_size": 0.0, "mean_absolute_difference_in_changes_between_members_as_percent_of_their_mean_size": 3.2}, "PBEsol against r²SCAN": {"on_each_member's_sign": {"agree": 3, "disagree": 0}, "on_each_pair's_order": {"agree": 2, "disagree": 0, "too_close_to_tell": 1}, "mean_difference": 0.0467, "mean_absolute_difference_as_percent_of_the_mean_size": 0.0, "mean_absolute_difference_in_changes_between_members_as_percent_of_their_mean_size": 9.7}}}, {"quantity": "C 1s binding energy from the clean face's vacuum level, in eV", "methods_and_checks": ["Plane-wave PAW DFT in VASP 6.6.1, as the difference of total energies with and without a core hole, corrected on a surface for the hole's periodic images. Each functional takes the same structure, which r²SCAN+rVV10 in our DFT code relaxed, mostly from a learned potential's proposal. Each element's binding energies are tied to one measured line, so the functionals' agreement on their size shows little, and it's their changes between members that test them. The runs have a frozen core, and on our test molecules r²SCAN's 2p shifts of Al, Si, P and S were on average 6 to 7% larger than all-electron PySCF's, by up to 0.6 eV, and some metals' were off by as large a share or more. A small shift whose initial- and final-state parts nearly cancel can be off by a larger one. A member with unlike atoms of an element gives the sort that its note names. Unless the quantity names an element, that atom can be of another element from one member to the next, as the one that binds comes first. Outside metals each face has its own zero, its vacuum level, so a change of binding energy between faces includes that of their potentials, and spectra wouldn't show it as it stands. Members can differ in their site and coverage, and their own records have the known errors."], "members": [{"member": "hydroxylated monoclinic HfO₂(-111), with 2.3 terminal OH and 2.3 bridging OH per nm²", "note": "1s of C in C5H9O2, bonded to 2 O and C; its own record has a doubt; its sort is unchecked against measurements. Its energy was slow to settle, probably as electrons drifted into a level that the hole pulls down, so every functional's value may include some or all of that transfer.", "HSE06": 293.85, "PBEsol": 293.37}, {"member": "amorphous SiO₂ with 4.1 Si–CH₃ per nm²", "note": "1s of C in C5H10O2, bonded to 2 O and C, and to C of the surface; its sort is unchecked against measurements", "r²SCAN": 292.78, "HSE06": 292.9, "PBEsol": 292.76}, {"member": "α-cristobalite SiO₂(101) with 2.4 OSiMe₃ and 2.4 OH per nm²", "note": "1s of C in C5H10O2, bonded to 2 O and C, and to C of the surface; its sort is unchecked against measurements", "r²SCAN": 292.99, "HSE06": 293.11, "PBEsol": 292.97}]}, {"quantity": "shift from free tBuCOOH's O bonded to H and C, in eV", "methods_and_checks": ["Plane-wave PAW DFT in VASP 6.6.1, as the difference of total energies with and without a core hole, corrected on a surface for the hole's periodic images. Each functional takes the same structure, which r²SCAN+rVV10 in our DFT code relaxed, mostly from a learned potential's proposal. Each element's binding energies are tied to one measured line, so the functionals' agreement on their size shows little, and it's their changes between members that test them. The runs have a frozen core, and on our test molecules r²SCAN's 2p shifts of Al, Si, P and S were on average 6 to 7% larger than all-electron PySCF's, by up to 0.6 eV, and some metals' were off by as large a share or more. A small shift whose initial- and final-state parts nearly cancel can be off by a larger one. A member with unlike atoms of an element gives the sort that its note names. Unless the quantity names an element, that atom can be of another element from one member to the next, as the one that binds comes first. Outside metals each face has its own zero, its vacuum level, so a change of binding energy between faces includes that of their potentials, and spectra wouldn't show it as it stands. Members can differ in their site and coverage, and their own records have the known errors."], "members": [{"member": "amorphous SiO₂ with 4.1 Si–CH₃ per nm²", "note": "1s of O in C5H10O2, bonded to H and C; counted from free tBuCOOH's O bonded to H and C; its sort is unchecked against measurements", "r²SCAN": -1.99, "HSE06": -2.02, "PBEsol": -2.0}, {"member": "α-cristobalite SiO₂(101) with 2.4 OSiMe₃ and 2.4 OH per nm²", "note": "1s of O in C5H10O2, bonded to H and C; counted from free tBuCOOH's O bonded to H and C; its sort is unchecked against measurements", "r²SCAN": -1.87, "HSE06": -1.9, "PBEsol": -1.87}], "agreement": {"margin": 0.1, "all methods": {"on_each_member's_sign": {"agree": 2, "disagree": 0}, "on_each_pair's_order": {"agree": 1, "disagree": 0}}, "HSE06 against r²SCAN": {"on_each_member's_sign": {"agree": 2, "disagree": 0}, "on_each_pair's_order": {"agree": 1, "disagree": 0}, "mean_difference": -0.03, "mean_absolute_difference_as_percent_of_the_mean_size": 1.6, "mean_absolute_difference_in_changes_between_members_as_percent_of_their_mean_size": 0.0}, "PBEsol against r²SCAN": {"on_each_member's_sign": {"agree": 2, "disagree": 0}, "on_each_pair's_order": {"agree": 1, "disagree": 0}, "mean_difference": -0.005, "mean_absolute_difference_as_percent_of_the_mean_size": 0.3, "mean_absolute_difference_in_changes_between_members_as_percent_of_their_mean_size": 8.3}}}]}